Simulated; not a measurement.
{"material": "amorphous SiO₂/largely crystalline HfO₂ with an oxide layer of Eu", "family": "dipole layers between amorphous silica and largely crystalline hafnia", "design": {"dopant": "Eu", "codopant": null, "share": 50}, "added_cations_1e14_per_cm2": {"Eu": 7.26}, "method": "Learned potentials made this structure. NEP89 quenched the two films, and PET-MAD relaxed them, and then, with every mass set to 25 u, melted the middle of the stack at 5000 K, held it at 3200 K for 4.5 ps, cooled it to 1400 K in 9 ps and then to 100 K, and relaxed it. r²SCAN in VASP at 420 eV (PAW, Γ point, dipole correction) then relaxed it for up to 12 steps, towards 0.12 eV/Å. Atoms tagged 0 stayed where the potentials put them, and those tagged 2 moved as one body. A threshold shift is the vacuum step of a blank, which is the same stack with a layer of HfO₂, less this stack's. The learned potential is poor for open 4f shells, so it melted Y in place of Eu, and only the DFT relaxation tells the two apart. There Eu is trivalent, with its 4f electrons held in the core, so their levels are left out of the gap. Our DFT code has no PAW file of Eu, Gd or Yb with 4f in the core, so VASP calculated these cells. The undoped ones are our DFT code's.", "check_against_measurements": "This method missed its check: for six elements, differences between mean shifts were 0.32 V off, where 0.25 was allowed and predicting no change gives 0.44. That supports a large change's direction, and not its size. The other quantities are unchecked. No measured shift was compared for Eu.", "limits": "There is no silicon channel, gate metal or fixed charge, and the layer was put at the interface by hand. The potentials have no explicit long-range electrostatics. PET-MAD's energies favour large dipoles more than r²SCAN's do, so it probably exaggerates differences between layers. The slab's free faces can set its gap. The melt's height is fixed by an assumed volume for each oxide, which the added thickness mostly repeats.", "note": "This is one small glass. Its step scatters from glass to glass by 0.6 to 1.2 V, depending on the layer, so only the mean of many is a prediction. A state's shares are of its weight inside VASP's PAW spheres, and another division would give other shares.", "zero_of_the_shifts": "The blank only adds HfO₂ to HfO₂, which should shift nothing, yet its vacuum step lies 0.26 ± 0.05 V from that of the stack with no layer, for an unknown cause. So the zero of these shifts is unsure by about that much, and those from the blank were mostly more negative than the measured ones.", "threshold_shift_of_all_cells_V": {"mean": -0.406, "standard_error": 0.071, "cells": 128, "mean_from_the_stack_with_no_layer": -0.141}, "r2SCAN": {"vacuum_step_hafnia_less_silica_eV": -0.504, "slab_gap_eV": 3.697, "highest_filled_state_shares": {"O": 0.92, "Si": 0.0, "Hf": 0.08, "Eu": 0.01}, "lowest_empty_state_shares": {"O": 0.36, "Si": 0.16, "Hf": 0.16, "Eu": 0.31}, "threshold_shift_V": -0.38, "largest_force_left_eV_per_angstrom": 0.08, "dopants": {"Eu": {"effective_coordination_number": 5.17, "oxygen_bond_angstrom": 2.287, "share_of_its_oxygens_on_Si": 0.29, "share_of_its_oxygens_on_Hf": 0.68}}, "Si_O_Si_bridges": 44, "oxygens_on_one_Si": 7, "O_O_bonds": 0}, "structure_from_the_learned_potentials": {"cell_angstrom": [10.5, 10.5, 29.0], "elements": "O Si O O O O Si O O O Si O O Si O O Si Si Si O O Si O O O Si Si O Si O O O Si O O Si Si O O Si O Si O Si O O O O Si Si O O Si O O Si O O Si O O O O O O O Si O O O Si O O O Hf O O O O O Hf O O Hf O O Hf O O O Hf O O O Hf O O O Hf O Hf O O O O O O O O O O O Hf O O Hf Hf Hf O O Hf O O Hf Hf Hf Hf Hf Hf Hf O O O Hf Hf Hf O O O O O O Hf O O O Eu O O O O Eu Eu O O Eu O Eu Eu Eu O O O Eu", "tags": "01001000101100110111010010110011010010011000100000010010000101110110111111221222111211221221211221211122211212222211212222212122211111112111121211111111111111111111", "positions_angstrom": [[7.891, 5.193, 6.258], [9.253, 1.82, 10.378], [6.822, 0.282, 7.988], [1.609, 0.13, 7.938], [2.072, 1.167, 10.103], [0.536, 1.276, 5.816], [8.693, 3.921, 6.922], [8.406, 7.182, 7.959], [2.742, 7.581, 9.944], [0.491, 7.145, 7.851], [9.761, 4.546, 9.828], [7.778, 1.653, 9.806], [2.058, 3.404, 5.308], [9.74, 7.282, 8.898], [9.533, 6.16, 10.061], [6.911, 8.97, 10.068], [4.563, 2.6, 8.196], [2.181, 7.849, 11.471], [1.678, 4.834, 11.413], [7.334, 5.055, 13.761], [5.439, 8.671, 7.691], [10.036, 9.421, 11.068], [3.94, 5.146, 5.169], [1.858, 6.798, 5.578], [3.292, 4.744, 11.119], [4.308, 0.776, 5.868], [6.47, 5.7, 12.576], [1.026, 9.0, 11.513], [6.03, 9.64, 8.841], [7.02, 7.79, 5.785], [8.863, 8.796, 12.02], [4.171, 3.309, 13.245], [7.302, 1.797, 8.254], [9.839, 8.757, 9.594], [4.41, 7.724, 5.423], [0.564, 7.515, 6.255], [7.24, 8.663, 11.652], [9.622, 7.086, 5.627], [4.414, 2.258, 5.119], [4.475, 4.397, 12.145], [9.728, 0.538, 11.266], [1.221, 1.483, 8.74], [6.127, 2.892, 8.294], [3.434, 6.524, 5.905], [5.976, 4.569, 11.476], [3.928, 3.719, 7.242], [5.436, 10.142, 5.51], [4.317, 1.161, 7.459], [8.194, 6.815, 6.379], [3.628, 3.622, 5.653], [8.135, 2.38, 6.97], [1.533, 6.411, 11.95], [0.884, 2.815, 6.237], [3.536, 6.479, 7.515], [10.177, 1.718, 9.076], [1.424, 10.497, 6.316], [8.848, 4.271, 8.483], [2.868, 0.084, 5.58], [5.616, 8.594, 6.074], [9.321, 3.374, 10.918], [0.703, 9.109, 5.998], [6.594, 9.64, 12.745], [0.898, 4.545, 9.988], [4.714, 10.273, 9.712], [10.112, 3.799, 6.149], [4.169, 2.381, 9.757], [2.969, 7.702, 8.367], [1.507, 2.741, 7.753], [2.85, 8.865, 7.429], [6.903, 7.094, 11.94], [3.714, 0.927, 10.38], [3.337, 8.218, 12.516], [4.273, 8.316, 17.902], [6.469, 0.927, 20.245], [10.039, 0.642, 22.352], [8.291, 10.026, 22.065], [9.839, 8.629, 19.668], [6.539, 9.704, 23.876], [8.29, 7.302, 21.873], [8.286, 2.053, 21.865], [5.882, 8.201, 16.671], [6.364, 6.294, 16.468], [8.346, 1.083, 18.022], [4.788, 8.557, 23.454], [10.095, 6.127, 20.205], [4.957, 2.538, 15.855], [1.288, 8.558, 23.457], [1.287, 4.78, 22.067], [1.969, 2.845, 15.367], [4.788, 10.027, 22.062], [8.288, 3.304, 23.451], [4.642, 8.177, 15.066], [8.289, 4.778, 22.065], [1.567, 8.212, 14.967], [8.265, 7.472, 19.791], [3.039, 2.011, 23.821], [3.043, 7.263, 23.83], [8.085, 1.755, 14.877], [6.538, 5.891, 22.356], [3.178, 0.736, 20.155], [1.253, 10.035, 15.451], [3.287, 3.139, 18.321], [4.786, 4.779, 22.066], [6.535, 7.263, 23.824], [6.537, 2.012, 23.819], [1.318, 6.018, 18.199], [3.16, 8.528, 20.164], [4.784, 7.304, 21.87], [1.428, 8.83, 18.313], [4.786, 2.053, 21.865], [10.035, 2.01, 23.824], [1.288, 10.028, 22.064], [3.038, 0.642, 22.35], [1.285, 7.306, 21.875], [6.835, 9.8, 15.863], [3.181, 1.953, 16.523], [8.29, 8.556, 23.456], [3.11, 5.085, 18.047], [3.037, 9.704, 23.877], [1.285, 2.055, 21.867], [4.787, 3.304, 23.451], [10.04, 9.703, 23.88], [10.036, 7.261, 23.833], [10.0, 5.091, 18.259], [10.038, 5.894, 22.359], [1.3, 7.457, 19.768], [1.286, 3.306, 23.453], [6.54, 0.641, 22.349], [3.037, 5.894, 22.358], [8.186, 2.024, 19.747], [3.158, 0.448, 14.901], [6.21, 3.122, 18.873], [6.612, 8.254, 18.874], [6.862, 4.957, 18.18], [4.823, 7.298, 19.733], [4.773, 1.914, 19.663], [6.537, 4.452, 23.879], [6.646, 6.066, 20.237], [9.857, 1.001, 20.186], [4.646, 0.741, 17.95], [3.515, 5.383, 16.099], [10.037, 4.451, 23.881], [3.127, 9.868, 18.645], [3.036, 4.452, 23.881], [3.032, 6.038, 20.071], [0.428, 0.497, 13.938], [8.813, 3.771, 14.979], [8.665, 3.878, 19.09], [3.719, 0.756, 11.983], [9.883, 9.859, 16.171], [1.853, 0.524, 17.308], [10.194, 10.341, 18.353], [8.663, 10.302, 14.433], [4.949, 5.648, 18.483], [8.48, 6.335, 18.092], [3.031, 6.868, 14.479], [1.207, 3.846, 12.561], [6.689, 1.457, 16.68], [5.422, 4.531, 15.224], [4.534, 9.813, 13.538], [7.216, 3.845, 16.475], [10.116, 4.398, 16.47], [4.867, 5.769, 13.198], [2.16, 2.043, 13.395]]}, "structure_after_r2SCAN": {"cell_angstrom": [10.5, 10.5, 29.0], "elements": "O Si O O O O Si O O O Si O O Si O O Si Si Si O O Si O O O Si Si O Si O O O Si O O Si Si O O Si O Si O Si O O O O Si Si O O Si O O Si O O Si O O O O O O O Si O O O Si O O O Hf O O O O O Hf O O Hf O O Hf O O O Hf O O O Hf O O O Hf O Hf O O O O O O O O O O O Hf O O Hf Hf Hf O O Hf O O Hf Hf Hf Hf Hf Hf Hf O O O Hf Hf Hf O O O O O O Hf O O O Eu O O O O Eu Eu O O Eu O Eu Eu Eu O O O Eu", "tags": "01001000101100110111010010110011010010011000100000010010000101110110111111221222111211221221211221211122211212222211212222212122211111112111121211111111111111111111", "positions_angstrom": [[7.891, 5.193, 6.258], [9.25, 1.824, 10.372], [6.822, 0.282, 7.988], [1.609, 0.13, 7.938], [2.08, 1.182, 10.107], [0.536, 1.276, 5.816], [8.693, 3.921, 6.922], [8.406, 7.182, 7.959], [2.809, 7.647, 9.887], [0.491, 7.145, 7.851], [9.746, 4.556, 9.817], [7.775, 1.669, 9.803], [2.058, 3.404, 5.308], [9.74, 7.282, 8.898], [9.529, 6.169, 10.07], [6.97, 8.943, 9.975], [4.563, 2.6, 8.196], [2.226, 7.873, 11.402], [1.706, 4.848, 11.256], [7.344, 4.95, 13.499], [5.439, 8.671, 7.691], [10.07, 9.416, 11.018], [3.94, 5.146, 5.169], [1.858, 6.798, 5.578], [3.29, 4.765, 10.856], [4.308, 0.776, 5.868], [6.486, 5.602, 12.323], [1.069, 9.019, 11.432], [6.03, 9.64, 8.841], [7.02, 7.79, 5.785], [8.915, 8.705, 11.927], [4.144, 3.266, 12.953], [7.302, 1.797, 8.254], [9.857, 8.777, 9.537], [4.41, 7.724, 5.423], [0.564, 7.515, 6.255], [7.296, 8.564, 11.526], [9.622, 7.086, 5.627], [4.414, 2.258, 5.119], [4.48, 4.349, 11.856], [9.698, 0.517, 11.239], [1.221, 1.483, 8.74], [6.127, 2.892, 8.294], [3.434, 6.524, 5.905], [5.986, 4.499, 11.191], [3.928, 3.719, 7.242], [5.436, 10.142, 5.51], [4.317, 1.161, 7.459], [8.194, 6.815, 6.379], [3.628, 3.622, 5.653], [8.135, 2.38, 6.97], [1.566, 6.417, 11.819], [0.884, 2.815, 6.237], [3.536, 6.479, 7.515], [10.179, 1.714, 9.075], [1.424, 10.497, 6.316], [8.848, 4.271, 8.483], [2.868, 0.084, 5.58], [5.616, 8.594, 6.074], [9.33, 3.378, 10.917], [0.703, 9.109, 5.998], [6.655, 9.529, 12.614], [0.878, 4.551, 9.865], [4.722, 10.247, 9.688], [10.112, 3.799, 6.149], [4.188, 2.354, 9.761], [3.021, 7.744, 8.326], [1.507, 2.741, 7.753], [2.849, 8.87, 7.352], [6.966, 6.994, 11.717], [3.732, 0.891, 10.374], [3.374, 8.196, 12.446], [4.211, 8.191, 17.702], [6.347, 0.822, 19.976], [9.928, 0.562, 22.071], [8.181, 9.946, 21.784], [9.789, 8.48, 19.43], [6.429, 9.624, 23.596], [8.179, 7.222, 21.592], [8.176, 1.972, 21.584], [5.812, 8.043, 16.491], [6.306, 6.159, 16.26], [8.262, 0.992, 17.78], [4.678, 8.476, 23.173], [9.979, 6.007, 19.953], [4.794, 2.386, 15.556], [1.177, 8.478, 23.177], [1.177, 4.699, 21.786], [1.848, 2.716, 15.171], [4.677, 9.946, 21.781], [8.177, 3.223, 23.17], [4.501, 7.94, 14.963], [8.178, 4.697, 21.784], [1.378, 8.06, 14.723], [8.199, 7.332, 19.521], [2.929, 1.931, 23.54], [2.932, 7.182, 23.549], [7.965, 1.632, 14.595], [6.428, 5.811, 22.075], [3.078, 0.62, 19.892], [1.152, 9.876, 15.267], [3.19, 3.014, 18.117], [4.675, 4.698, 21.785], [6.424, 7.183, 23.544], [6.427, 1.931, 23.538], [1.226, 5.87, 17.995], [3.043, 8.41, 19.908], [4.674, 7.223, 21.589], [1.378, 8.658, 18.002], [4.675, 1.972, 21.584], [9.924, 1.93, 23.543], [1.177, 9.947, 21.784], [2.927, 0.562, 22.069], [1.174, 7.225, 21.594], [6.573, 9.67, 15.526], [3.058, 1.829, 16.331], [8.179, 8.475, 23.175], [3.018, 4.951, 17.846], [2.926, 9.624, 23.597], [1.174, 1.974, 21.587], [4.676, 3.223, 23.17], [9.929, 9.622, 23.6], [9.925, 7.18, 23.552], [9.913, 4.934, 18.077], [9.927, 5.813, 22.078], [1.2, 7.346, 19.499], [1.176, 3.225, 23.172], [6.429, 0.56, 22.069], [2.926, 5.813, 22.077], [8.048, 1.918, 19.496], [3.032, 0.297, 14.8], [6.094, 2.982, 18.58], [6.575, 8.121, 18.563], [6.777, 4.828, 17.923], [4.717, 7.164, 19.482], [4.656, 1.803, 19.412], [6.427, 4.371, 23.598], [6.553, 5.988, 19.966], [9.732, 0.938, 19.955], [4.517, 0.619, 17.703], [3.408, 5.205, 15.915], [9.927, 4.37, 23.6], [3.037, 9.734, 18.404], [2.926, 4.371, 23.6], [2.962, 5.936, 19.82], [0.366, 0.357, 13.756], [8.81, 3.628, 14.729], [8.517, 3.768, 18.864], [3.752, 0.659, 11.953], [9.775, 9.709, 15.947], [1.729, 0.416, 17.116], [10.132, 10.257, 18.136], [8.586, 10.156, 14.155], [4.86, 5.504, 18.246], [8.418, 6.181, 17.831], [2.85, 6.669, 14.265], [1.258, 3.87, 12.416], [6.561, 1.348, 16.45], [5.333, 4.408, 14.952], [4.631, 9.716, 13.61], [7.129, 3.713, 16.223], [10.072, 4.203, 16.322], [4.884, 5.705, 12.908], [2.098, 1.912, 13.177]]}, "run_times": ["melt and quench of 2 cells with the learned potential PET-MAD, 64 runs (164 atoms): 2,331 to 5,099 s each on 4 vCPUs (AMD EPYC, Intel Xeon).", "r²SCAN relaxation in VASP, 128 runs (164 atoms): 930 to 4,250 s each on 16 vCPUs (AMD EPYC, Intel Xeon).", "HSE06 single point in VASP, 4 runs (164 atoms): 1,273 to 1,551 s each on 16 vCPUs (AMD EPYC)."]}